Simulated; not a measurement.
{"formula": "K3Cd2SbO6", "space_group": "C2/m", "property": "point defect", "of": {"defect": "Li on Cd's site"}, "method": {"name": "HSE06 supercell at one k-point, with the atoms held where r²SCAN left them after a search in PBEsol, and corrected for its size", "program": "VASP 6.6.1, with our DFT code for the band gap and the permittivities, and pydefect 0.10.1 for the correction", "known_error": "Only two deep acceptors' levels were checked, which were 0.06 and 0.13 eV deeper than measured; it binds localised holes less deeply than our study in r²SCAN, by up to 2 eV in the widest gaps."}, "notes": ["Charges from +3 to −1 were calculated, in a supercell of 60 atoms whose images lie 9.8 Å apart. There, at one mean-value k-point, away from Γ, VASP relaxed 14 defect structures with PBEsol, and then, with r²SCAN, the best at each charge that the defect held. A relaxation stops, often at its first step in the second functional, once it is predicted to gain under 4 meV more in the first or 8 meV in the second, and that gain is counted. One that runs out of steps may have up to 50 meV left. The size correction (after Kumagai and Oba) uses a static permittivity of 7.8 to 11.8 by axis.", "VASP then ran HSE06 on three of the defect's structures and on the perfect cell, with the atoms held. Those are the states that were stable in r²SCAN or might become so, and the hybrid hasn't tested any other charge. The valence-band top is the perfect cell's highest level, moved by r²SCAN's step from its k-point to the true top, and the gap of 3.3 eV is HSE06's by our DFT code. These values leave out spin–orbit coupling, which hardly changes the ground state's gap.", "This Li has no valence electron left to give once the defect's charge is −1, so at +1 the further holes are on the host's atoms. Only the nearest neighbours are listed, so longer bonds may be left out.", "The remaining notes are on the crystal's structure and ground state.", "The gap of an oxide of Zn, Cd, In or tetravalent Sn in r²SCAN is often half the real one."], "caution": "Some of these results are doubtful; see the notes after them.", "structure": {"cell": {"a": 5.797, "b": 10.029, "c": 6.353, "beta": 107.64}, "sites": [["K", "2a", 0, 0, 0], ["K", "4g", 0, 0.324, 0], ["Cd", "4h", 0, 0.1659, 0.5], ["Sb", "2d", 0, 0.5, 0.5], ["O", "4i", 0.2735, 0, 0.6895], ["O", "8j", 0.2084, 0.3542, 0.6859]], "relaxed_in": "r²SCAN", "starting_structure": "a calculated one from the Alexandria database"}, "values": {"host_band_gap_eV": 3.33, "stable_charges": null, "transition_levels": [{"charges": "+1/0", "above_valence_band_eV": null, "below_conduction_band_eV": null}, {"charges": "0/-1", "above_valence_band_eV": null, "below_conduction_band_eV": null}]}, "ground_state": {"method": "r²SCAN", "program": "our DFT code", "energy_above_hull_meV_per_atom": 0, "magnetic_order": "none"}, "notes_on_the_results": {"notes": ["As the Fermi level rises through the gap, the defect's charge seems to go from +1 to 0, then −1. (+1/0) isn't settled: at a charge of 0, the study in r²SCAN, with self-interaction taken out, traps its hole, and the hybrid binds it less than that study does, and by under 0.6 eV if at all, on a structure from that study. The charge of +1 may not be stable at all, since the state at a charge of 0 may lie lower. (0/−1) isn't settled: at a charge of 0, the study in r²SCAN, with self-interaction taken out, traps its hole, and the hybrid binds it less than that study does, and by under 0.6 eV if at all, on a structure from that study. Whatever that state's energy, the charges +1 and −1 cross 0.52 eV above the valence-band top and 2.81 eV below the conduction-band bottom, so the acceptor level is at least that deep.", "Counting from the valence-band top, the study from r²SCAN's energies, in the same gap, has (0/−1) at 0.99 eV. That study's energy at a charge of 0 isn't plain r²SCAN's, whose self-interaction tends to spread a carrier. The trapped hole's energy is taken from its orbital, as calculated in the same structure without that carrier.", "At a charge of −1, it has 6 O at 2.33 to 2.37 Å, where Cd had 6 O at 2.35 Å. At a charge of +1, it has 6 O at 2.06 to 2.41 Å, where Cd had 6 O at 2.35 Å, and lies 0.4 Å off the site, and 2 O atoms have moved 0.7 Å towards the defect's site, and two O have formed a bond of 1.55 Å.", "With self-interaction taken out, the study in r²SCAN traps a hole 0.99 eV from the valence-band top, at a charge of 0. Methods can differ by half an eV or more on such a carrier, even on one structure.", "These further numbers aren't settled. A state at a charge of 0 isn't counted, since a carrier is bound less than in r²SCAN with its self-interaction taken out. If it is counted, then by HSE06's own states, at +1, 0 and −1, (+1/0) lies 0.48 eV above the valence-band top, and (0/−1) lies 0.57 eV above the valence-band top.", "No starting structure put a second hole into the first one's distortion, so a state with two may lie lower than any here, which would deepen its level or add one.", "HSE06 often makes so wide a gap too narrow, by a few tenths of an eV or, in the widest, by over 2 eV, so levels may lie further from one edge or both than is given, and one just inside the true gap may be missed."]}, "run_times": {"this_property": ["Our DFT code, r²SCAN single point (12 atoms, 60 k-points): 20 s on 4 vCPUs (Intel Xeon Platinum 8259CL).", "Our DFT code, HSE06 single point with band energies (12 atoms, 63 k-points, bands at 4 k-points): 2.4 min on 16 vCPUs (Intel Xeon).", "Our DFT code, r²SCAN single point with band energies (12 atoms, 5×5×5 k-mesh, bands at 4 k-points): 20 s on 4 vCPUs (Intel Xeon).", "Our DFT code, r²SCAN DFPT Γ-point phonons, permittivity and Born charges with their ground state (12 atoms, 100 k-points, further k-points of its own for the field's response): 39 s on 16 vCPUs (Intel Xeon).", "pydefect, finite-size charge corrections, 22 runs: 1 to 3 s each on 4 vCPUs (AMD EPYC), summing to 45 s.", "Its runs, timed or not, include those on the perfect crystal, and the semilocal search for the defect's structures."]}}